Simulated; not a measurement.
{"formula": "Sr3C3H2", "space_group": "Cmcm", "property": "refractive index and optical absorption", "method": {"name": "r²SCAN by independent particles, moved to HSE06's gap, without excitons, local fields, phonons or spin–orbit coupling", "program": "dft", "known_error": "In our tests on 54 crystals with direct gaps over 1.2 eV, it missed the refractive index measured below the gap by 3% on average, while Abbe numbers were about a quarter too high, and absorption near the edge was often only half the measured."}, "notes": ["Local fields, which are strong in a molecule or a molecular ion, would lower the index most along its bonds, and can halve the birefringence.", "The onsets share the error of HSE06's gap. In our tests on 150 semiconductors to which it gave 1 to 4 eV, HSE06 missed the measured gap by 0.3 eV on average, and was up to about 1 eV too narrow in ionic ones.", "The remaining notes are on the crystal's structure and ground state.", "The gap in r²SCAN is typically 20 to 30% too narrow, by our tests."], "caution": "Some of these results are doubtful; see the notes after them.", "structure": {"cell": {"a": 3.947, "b": 12.871, "c": 11.565}, "sites": [["Sr", "4c", 0, 0.0988, 0.25], ["Sr", "8f", 0, 0.3565, 0.0702], ["C", "4c", 0, 0.7376, 0.25], ["C", "8f", 0, 0.2732, 0.636], ["H", "4a", 0, 0, 0], ["H", "4c", 0, 0.4728, 0.25]], "relaxed_in": "r²SCAN", "starting_structure": "a guess, made by putting other elements into another crystal's structure, and relaxing or resizing it with learned potentials"}, "values": {"refractive_index_at_long_wavelengths": 2.27, "electronic_permittivity": 5.22, "refractive_index_at_589_nm": 2.77, "refractive_index_at_589_nm_by_polarisation": {"along a": 2.38, "along b": 2.25, "along c": 3.69}, "birefringence_at_long_wavelengths": 0.609, "birefringence_at_589_nm": 1.446, "abbe_number": null, "onset_of_direct_absorption_at_1_per_μm_eV": 1.99, "onset_above_band_gap_eV": 0.45, "onset_of_direct_absorption_at_10_per_μm_eV": 2.33, "direct_absorption_at_589_nm_per_μm": 2.7, "efficiency_of_an_ideal_solar_cell_0.5_μm_thick_by_direct_absorption_percent": 16.5}, "ground_state": {"method": "r²SCAN", "program": "dft", "energy_above_hull_meV_per_atom": 0, "magnetic_order": "none"}, "notes_on_the_results": {"notes": ["Every transition is moved up by 0.40 eV, which makes the least direct gap 1.96 eV, as in HSE06. The band gap in HSE06 is 1.54 eV, and without phonons nothing is absorbed between the two.", "The transition across r²SCAN's least direct gap, at Γ, is forbidden or nearly so: its Kane energy 2|p|²/m is under 0.01 eV. The first transition at that point whose mean Kane energy is 1 eV or more lies 0.33 eV higher.", "Some polarisation reaches 1 per μm at 1.96 eV, and at 2.45 eV all of them do, a spread of 0.49 eV. By axis, it is first reached at 2.11 eV along a, 2.45 eV along b and 1.96 eV along c.", "Up to 9 eV, the mean ε₂, smoothed by 0.1 eV, has peaks of 4.0 at 2.7 eV, 4.7 at 3.6 eV and 4.8 at 6.1 eV.", "Light of 589 nm lies above the direct gap, so the index there is the real part of a complex one, which we haven't tested and which can change fast with the wavelength. The mean index rises by 0.1460 from 656 to 486 nm, for an Abbe number of 12.2, which doesn't count, since the crystal absorbs at or near those wavelengths.", "The mean indices, the absorption, its onsets and the efficiency are from n and k averaged over the three principal polarisations, whose permittivities are the eigenvalues of the complex tensor. The electronic permittivity is the mean of those eigenvalues in the static limit, and so needn't be the mean index squared. At 589 nm the three polarisations have indices of 2.25, 2.38 and 3.69, and coefficients 4πk/λ of 0.02, 0.95 and 7.2 per μm. Where the polarisations differ much, a real film or powder can be far from their mean, depending on its grains' size and orientation.", "Sunlight (AM1.5G) offers 27.7 mA/cm² above the band gap of 1.54 eV, of which a film 500 nm thick on a mirror, with no reflection at its front, absorbs 14.6 by direct transitions. With only the radiative loss of a perfect absorber with that gap, a film's efficiency would be 16.5%. With so indirect a gap a real film also absorbs with a phonon's help, as silicon does, and could be far more efficient."]}, "run_times": {"this_property": ["HSE06 single point with band energies (16 atoms, 81 k-points, bands at 5 k-points): 19 s on 16 vCPUs (AMD EPYC).", "r²SCAN single point with independent-particle optics (16 atoms, 80 k-points, 40-point k-mesh for the optics, 133 bands, k·p interpolation between the k-points): 67 s on 4 vCPUs (AMD EPYC).", "r²SCAN single point with independent-particle optics (16 atoms, 80 k-points, 1 k-point for the optics, 56 empty bands): 17 s on 4 vCPUs (AMD EPYC).", "Together these used 11 vCPU-minutes."]}}